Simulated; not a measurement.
{"formula": "Sr2ScHO3", "space_group": "P4/nmm", "property": "relaxed structure and formation energy", "method": {"name": "r²SCAN", "program": "dft", "known_error": "On oxides and halides in our tests, it missed measured formation enthalpies by 0.07 eV per atom and volumes by 1% on average. Its competing phases and elements may have used any of our builds. Put on one zero, their energies agreed within 0.13 meV per atom in nine of ten, but about one magnetic run in fifty ended in another state."}, "notes": ["A learned potential took the relaxation's first steps, and DFT finished it. No distortion of lower symmetry was looked for, except any that an order of spins or orbitals brings, so the crystal may be unstable against one.", "The hull is built from a list of measured and predicted phases of these elements, in the same method. Most of those were relaxed by a learned potential and then loosely by DFT, which in a few left the potential's cell as it was.", "In our tests the cohesive energies of 22 transition metals missed by 0.4 eV per atom on average, and a compound carries its elements' errors in proportion.", "A label such as Sr1 counts that element's sites, in the structure's order.", "Our list of phases has no other structure of this formula, so none was compared.", "The gap in r²SCAN is typically 20 to 30% too narrow, by our tests."], "structure": {"origin_choice": 2, "cell": {"a": 4.052, "c": 12.995}, "sites": [["Sr", "2c", 0.25, 0.25, 0.1032], ["Sr", "2c", 0.25, 0.25, 0.3747], ["Sc", "2c", 0.25, 0.25, 0.7651], ["O", "2c", 0.25, 0.25, 0.9184], ["O", "4f", 0.75, 0.25, 0.2585], ["H", "2c", 0.25, 0.25, 0.572]], "relaxed_in": "r²SCAN", "before_relaxation": {"source": "a guess, made by putting other elements into another crystal's structure, and relaxing or resizing it with learned potentials", "space_group": "P4/nmm", "origin_choice": 2, "cell": {"a": 4.058, "c": 12.957}, "sites": [["Sr", "2c", 0.25, 0.25, 0.1032], ["Sr", "2c", 0.25, 0.25, 0.3748], ["Sc", "2c", 0.25, 0.25, 0.7641], ["O", "2c", 0.25, 0.25, 0.9176], ["O", "4f", 0.75, 0.25, 0.2597], ["H", "2c", 0.25, 0.25, 0.5729]]}}, "values": {"formation_energy_eV_per_atom": -2.822, "energy_above_hull_meV_per_atom": 0, "cohesive_energy_eV_per_atom": 5.46, "band_gap_eV": 4.17, "gap_is_direct": false, "least_direct_gap_eV": 4.29, "density_g_per_cm3": 4.19, "volume_Å3_per_atom": 15.24, "magnetic_order": "none", "dimensions_of_bonding": 3, "is_polar": false, "nearest_neighbours_Å": {"Sc–O": 1.99, "Sr–O": 2.4, "Sc–H": 2.51}, "neighbours": {"Sr1": "9 O (1 at 2.40, 4 at 2.86 and 4 at 2.88 Å)", "Sr2": "4 O at 2.53 Å and 5 H (1 at 2.56 and 4 at 2.95 Å)", "Sc": "5 O (1 at 1.99 and 4 at 2.05 Å) and 1 H at 2.51 Å [ScO₅ square pyramid]", "O1": "1 Sc at 1.99 Å and 5 Sr (1 at 2.40 and 4 at 2.88 Å)", "O2": "2 Sc at 2.05 Å (163° apart) and 4 Sr (2 at 2.53 and 2 at 2.86 Å)", "H": "1 Sc at 2.51 Å and 5 Sr (1 at 2.56 and 4 at 2.95 Å)"}, "shortest_distances_of_other_pairs_Å": {"Sr–Sc": 3.34, "Sr–Sr": 3.53}, "lowest_mixture_of_other_formulas": [{"formula": "SrSc2O4", "space_group": "Pnma", "share_of_atoms": 0.5, "formation_energy_eV_per_atom": -3.647, "structure_is_from": "the Materials Project"}, {"formula": "SrO", "space_group": "Fm-3m", "share_of_atoms": 0.286, "formation_energy_eV_per_atom": -2.976, "structure_is_from": "the Materials Project"}, {"formula": "SrH2", "space_group": "Pnma", "share_of_atoms": 0.214, "formation_energy_eV_per_atom": -0.661, "structure_is_from": "the Materials Project"}], "energy_above_that_mixture_meV_per_atom": -7}, "notes_on_the_results": {"notes": ["Through its 9 O, Sr1 shares faces with 5 Sr and 4 Sc, edges with 4 Sr, and corners with 8 Sr and 1 Sc. Through its 4 O and 5 H, Sr2 shares faces with 5 Sr and 4 Sc, edges with 4 Sr, and corners with 8 Sr and 1 Sc. Through its 5 O and 1 H, Sc shares faces with 8 Sr, and corners with 2 Sr and 4 Sc (Sc–O–Sc 163°).", "The formation energy is relative to fcc Sr (ferromagnetic in r²SCAN, unlike the real metal; the moments lower that metal by about 8 meV per Sr atom), hcp Sc (ferromagnetic in r²SCAN, unlike the real metal; the moments lower that metal by about 40 meV per Sc atom), O₂ molecules and H₂ molecules.", "The relaxed crystal is itself among the listed phases, one built by analogy with a form of Sr₂ScO₃Cl.", "No moments survive from a start with parallel spins.", "The band gap is indirect, from a point near k = (0.11, 0.11, 0) to M. The least direct gap lies at M. Here k is in the reciprocal axes of the conventional cell."]}, "run_times": {"relaxation_and_ground_state": ["The learned potential PET-MAD, first guess at the structure, which DFT may not use (14 atoms): 15 s on 4 vCPUs (AMD EPYC).", "r²SCAN single point, 2 runs (14 atoms): 14 s (50 k-points, spin-polarised) and 15 s (243 k-points) on 4 vCPUs (Intel Xeon).", "r²SCAN relaxation (14 atoms, 50 k-points, 5 steps): 14 s on 4 vCPUs (Intel Xeon).", "r²SCAN single point with band energies, 2 runs (14 atoms, 50 k-points): 10 s (bands at 10 k-points) and 18 s (bands at 42 k-points) on 4 vCPUs (Intel Xeon).", "Together these used 5.7 vCPU-minutes."]}}